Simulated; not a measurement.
{"formula": "Ag2ZnSnTe4", "space_group": "I-4", "property": "lattice thermal conductivity", "of": {"temperature_K": 300}, "method": {"name": "the phonons' Boltzmann equation with three-phonon, four-phonon and isotope scattering, and wave-like tunnelling between branches, on forces from r²SCAN+rVV10", "program": "The DFT code, phono3py 4.13 and FourPhonon 1.3, with our own scripts for the force constants", "known_error": "In our test of r²SCAN near 300 K on 7 crystals with such strongly damped phonons, it was typically a factor of 1.4 from the measured value, and mostly too low."}, "notes": ["The crystal is taken as perfectly ordered, and any mixing of its elements on one kind of site, as in a solid solution, would usually lower the conductivity, and greatly if their masses differ widely.", "The conductivity is a mean over directions, for the perfect lattice as it is at 0 K, whether or not that survives to this temperature.", "The force constants were fitted to the forces in 178 randomly displaced supercells, with Born charges found by perturbation theory with r²SCAN.", "The strongest bonds set the cubic forces' share, which says little of a loosely held atom.", "The carriers' medians are weighted by the heat that each mode carries, and that of the free path needn't be the product of the other two. These medians follow whichever modes still carry the heat, so more scattering can raise them.", "Branches are counted from the lowest at each wavevector.", "The phonons' mesh has 1,210 wavevectors, and a listed mode's share of the heat is that of all its equivalent wavevectors together. The modes nearest Γ also stand for the longer waves that the mesh misses, so their shares, and those of the lowest frequencies, depend on the mesh. The four-phonon rates are sampled at random, so the lifetime and share of a mode that is scattered mostly that way can be far off.", "Tunnelling between branches is in the conductivity, and is left out of the shares of the heat and of the medians.", "An element's sites are numbered in the order in which the structure lists them.", "Wavevectors q are in the reciprocal axes of the conventional cell.", "The values leave out spin–orbit coupling.", "The remaining notes are on the crystal's structure and ground state.", "The ground state's two gaps alone don't show whether spin–orbit coupling has inverted the bands.", "r²SCAN+rVV10 puts Cu's and Ag's filled d levels too high, so such a compound's gap is typically 0.6 to 1.1 eV too narrow, and can close.", "With spin–orbit coupling a gap in r²SCAN+rVV10 is usually too narrow, unless the bands are inverted, so it needn't be nearer the real one than the gap without."], "caution": "Some of these results are doubtful; see the notes after them.", "structure": {"cell": {"a": 6.388, "c": 12.38}, "sites": [["Ag", "2a", 0, 0, 0], ["Ag", "2c", 0, 0.5, 0.25], ["Zn", "2b", 0, 0, 0.5], ["Sn", "2d", 0, 0.5, 0.75], ["Te", "8g", 0.241, 0.2419, 0.3806]], "relaxed_in": "r²SCAN+rVV10", "starting_structure": "a calculated one, made by putting other elements into a structure from the Materials Project or the Crystallography Open Database and relaxing it with the learned potential PET-OMat"}, "values": {"conductivity_W_per_m_K": 1.5, "conductivity_by_axis_W_per_m_K": {"a": 1.5, "b": 1.5, "c": 1.4}, "isotopically_pure_conductivity_W_per_m_K": 1.5, "conductivity_in_100_nm_grains_W_per_m_K": 0.86, "conductivity_by_axis_within_one_100_nm_grain_W_per_m_K": {"a": 0.89, "b": 0.89, "c": 0.79}, "frequency_below_which_heat_is_carried_in_100_nm_grains_cm-1": {"50%": 27, "90%": 72}, "percent_of_heat_by_the_lowest_three_branches_in_100_nm_grains": 55, "lattice_thermal_diffusivity_mm2_per_s": 1.1, "isochoric_heat_capacity_MJ_per_m3_K": 1.28, "heat_carriers": {"median_free_path_nm": 69, "median_speed_km_per_s": 1.5, "median_lifetime_ps": 51, "percent_of_heat_capacity_that_carries_half_the_heat": 0.43}, "frequency_below_which_heat_is_carried_cm-1": {"50%": 17, "90%": 61}, "percent_of_heat_by_frequency_cm-1": {"0 to 10": 18, "10 to 20": 38, "20 to 30": 15, "30 to 40": 8, "40 to 50": 7, "50 to 60": 3, "60 to 70": 4, "70 to 80": 3, "over 80": 3}, "percent_of_heat_by_branch": {"1": 33, "2": 25, "3": 14, "4": 2, "5": 6, "6": 4, "7 to 24": 15}, "modes_that_carry_the_most_heat": [{"branch": 3, "at": "q = (0, 0, 1/5)", "equivalent_wavevectors": 2, "frequency_cm-1": 17, "speed_km_per_s": 3.0, "lifetime_ps": 140, "percent_of_heat": 5.3}, {"branch": 1, "at": "q = (1/11, 0, 0)", "equivalent_wavevectors": 4, "frequency_cm-1": 8, "speed_km_per_s": 1.8, "lifetime_ps": 230, "percent_of_heat": 5.2}, {"branch": 3, "at": "q = (1/11, 0, 0)", "equivalent_wavevectors": 4, "frequency_cm-1": 15, "speed_km_per_s": 3.1, "lifetime_ps": 68, "percent_of_heat": 4.6}, {"branch": 2, "at": "q = (1/11, 0, 0)", "equivalent_wavevectors": 4, "frequency_cm-1": 9, "speed_km_per_s": 1.7, "lifetime_ps": 200, "percent_of_heat": 4.0}, {"branch": 1, "at": "q = (1/11, 0, 1/5)", "equivalent_wavevectors": 8, "frequency_cm-1": 9, "speed_km_per_s": 1.2, "lifetime_ps": 210, "percent_of_heat": 3.9}, {"branch": 2, "at": "q = (1/11, 0, 1/5)", "equivalent_wavevectors": 8, "frequency_cm-1": 14, "speed_km_per_s": 1.8, "lifetime_ps": 92, "percent_of_heat": 3.8}, {"branch": 1, "at": "q = (1/11, 1/11, 1/5)", "equivalent_wavevectors": 8, "frequency_cm-1": 12, "speed_km_per_s": 1.3, "lifetime_ps": 140, "percent_of_heat": 2.6}, {"branch": 2, "at": "q = (1/11, 1/11, 0)", "equivalent_wavevectors": 4, "frequency_cm-1": 13, "speed_km_per_s": 1.8, "lifetime_ps": 110, "percent_of_heat": 2.2}], "heat_capacity_weighted_anharmonic_linewidth_percent_of_frequency": 4.3, "cubic_forces_at_classical_thermal_displacements_percent_of_harmonic": 24, "four_phonon_percent_of_heat_carrying_phonons_scattering": 29, "tunnelling_percent_of_conductivity": 6}, "ground_state": {"method": "r²SCAN+rVV10", "program": "dft", "energy_above_hull_meV_per_atom": 18, "magnetic_order": "none"}, "notes_on_the_results": {"notes": ["The conductivity would be 49% higher without four-phonon scattering, and 1% lower in the relaxation-time approximation.", "Our own correction for the longest sound waves, which phono3py's mesh samples poorly, gives 15% of the conductivity.", "The grains' walls are taken to scatter every phonon. The conductivity in grains includes 0.09 W/(m K) of tunnelling, which was calculated again with the walls' scattering added to the modes' widths. The values by axis within one grain include tunnelling.", "Tunnelling isn't calculated again for the mean values without four-phonon scattering and with one isotope of each element, but is held at 0.09 W/(m K).", "By the fitted force constants, the lowest optical mode at Γ is 26 cm⁻¹, moving the atoms mostly perpendicular to c, with 52% of its kinetic energy on Ag (27% on Ag2 and 25% on Ag1) and 42% on Te; and the lowest mode of the waves that double the cell, at the zone-boundary point q = (0, 0, 1), is 25 cm⁻¹, moving the atoms mostly perpendicular to c, with 57% of its kinetic energy on Ag (30% on Ag1 and 28% on Ag2) and 42% on Te. Under 40 cm⁻¹ the fit can be off by tens of cm⁻¹, and can hide a weak instability. A mode can be low because its atoms are heavy, so these shares needn't show which atom is held most loosely.", "At 300 K its phonons are strongly damped. Heat then also shifts their frequencies, which is left out, and can change the value by a third or more.", "A separate calculation of its harmonic spectrum, by frozen waves, found no imaginary mode at its own wavevectors."]}, "run_times": {"this_property": ["Drawing of randomly displaced supercells: 2 s on 4 vCPUs (Intel Xeon).", "r²SCAN+rVV10 single point, 159 runs: from 18 s (24 atoms, 16 k-points) to 8.1 min (40 atoms, 16 k-points) on 4 vCPUs, summing to 3.9 h.", "r²SCAN+rVV10 single point, 12 runs: from 3 s (40 atoms, 16 k-points) to 5 s (40 atoms, 60 k-points) on one H100 GPU, summing to 46 s.", "r²SCAN+rVV10 single point, 11 runs: from 7 s (24 atoms, 16 k-points) to 57 s (40 atoms, 16 k-points) on 16 vCPUs, summing to 5.9 min.", "r²SCAN DFPT permittivity and Born charges with their ground state (8 atoms, 144 k-points, further k-points of its own for the field's response): 7.0 min on 4 vCPUs (Intel Xeon 6975P-C).", "phono3py and FourPhonon, phonon Boltzmann transport with three-phonon scattering and randomly sampled four-phonon processes, after a fit of force constants to given forces (8 atoms, 1,210 three-phonon q-points): 2.5 min on 16 vCPUs (Intel Xeon).", "Together these used 18 vCPU-hours and 46 s of an H100."]}}